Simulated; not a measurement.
{"formula": "La4Ni3O8", "space_group": "I4/mmm", "property": "orbital make-up of the electronic states", "method": {"name": "r²SCAN+U (U = 2.4 eV on Ni), with Löwdin's projections of the states", "program": "our DFT code", "known_error": "In our tests on eleven compounds of Cr to Ni, VASP's U, which acts on other orbitals than our DFT code's, gave the d states 1 to 9 points more of the valence edge, in one made the lowest empty state another band's, and moved the d states' centre up by up to 0.4 eV and the anion's p down by up to 0.6 in the five where those were compared, while another choice of orbitals often changes a share by 10 to 60% of itself."}, "notes": ["Our DFT code projects the states on free atoms' orbitals, made orthogonal by Löwdin's method, and our own script averages over energy, so counts and shares are approximate.", "A shell's centre is the mean energy of the middle 80% of its filled states, over all its element's atoms, and its marks are the means around their 10% and 90% points. Its count includes its share of the bonds, so a formally empty shell has one too.", "What a shell has below the lowest energy that is counted, as in the 2s bands of N, O and F, is left out, so its count can be short.", "Energies are from the valence-band top, and states are counted down to −12 eV. A shell may have gaps between its marks, so its centre is a mean and needn't be a level. Weight in a distant band can pull a mark far out, and the centre too.", "The U lowers the filled states of the shell that it acts on and raises the empty ones, so these figures depend on its size.", "The shares of the highest filled and the lowest empty state are means over any states that are degenerate with them. Those within 0.3 eV can differ, since a flatter band nearby can outweigh that state.", "The rest of the states lies in shells that aren't named, such as most elements' outer s, or in no orbital, as between the atoms. Most metals' empty p shells aren't projected on, so their neighbours' counts and shares take in part of that weight.", "The d shell of La is wide enough to take in part of the neighbours' states, so its weight in the filled states can be too high.", "The f shell of La is empty in the free atom, so its count is mixed in from other states, and its weight in the filled states depends much on the projection.", "The remaining notes are on the crystal's structure and ground state.", "In our tests on oxides, the gap in r²SCAN with a U missed measured ones by 0.5 eV on average, and was about as often too wide as too narrow.", "r²SCAN+U can choose the wrong magnetic order, or give one to a crystal that really has none."], "caution": "The crystal's structure or ground state is in some doubt; see the notes after the results.", "structure": {"cell": {"a": 4.026, "c": 25.65}, "sites": [["La", "4e", 0, 0, 0.2993], ["La", "4e", 0, 0, 0.4339], ["Ni", "2a", 0, 0, 0], ["Ni", "4e", 0, 0, 0.1196], ["O", "4c", 0, 0.5, 0], ["O", "4d", 0, 0.5, 0.25], ["O", "8g", 0, 0.5, 0.1252]], "relaxed_in": "r²SCAN+U (U = 2.4 eV on Ni)", "starting_structure": "a measured one from the Crystallography Open Database"}, "values": {"filled_shells": {"La 5d": {"electrons_per_atom": 1.2, "centre_eV": -3.52, "lower_mark_eV": -5.2, "upper_mark_eV": -1.7}, "La 4f": {"electrons_per_atom": 0.2, "centre_eV": -2.52, "lower_mark_eV": -4.3, "upper_mark_eV": -1.2}, "Ni 3d": {"electrons_per_atom": 8.5, "centre_eV": -2.61, "lower_mark_eV": -4.9, "upper_mark_eV": -0.9}, "O 2p": {"electrons_per_atom": 4.9, "centre_eV": -3.18, "lower_mark_eV": -5.2, "upper_mark_eV": -1.4}}, "shares_within_0.3_eV_of_the_valence_band_top_percent": {"Ni 3d": 67, "La 5d": 9, "O 2p": 8, "La 4f": 2, "the rest": 14}, "shares_within_0.3_eV_of_the_conduction_band_bottom_percent": {"Ni 3d": 77, "La 5d": 9, "O 2p": 4, "La 4f": 2, "the rest": 7}, "shares_of_the_highest_filled_state_percent": {"Ni 3d": 75, "O 2p": 4, "La 4f": 3, "La 5d": 1, "the rest": 18}, "shares_of_the_lowest_empty_state_percent": {"Ni 3d": 71, "La 5d": 16, "O 2p": 4, "La 4f": 2, "the rest": 8}}, "ground_state": {"method": "r²SCAN+U", "program": "our DFT code", "energy_above_hull_meV_per_atom": 122, "magnetic_order": "antiferromagnetic"}, "notes_on_the_results": {"notes": ["The remaining notes are on the crystal's structure and ground state.", "The lowest calculated mixture of competing phases rests on the fitted energy of Ni, with which that metal's compounds are usually off by 0.1 eV for each of its atoms, and seldom by over 0.3. Alloys and other metal-rich compounds of Ni are left out in r²SCAN+U, and one of them might lower the mixture."]}, "run_times": {"this_property": ["Our DFT code, r²SCAN+U single point with density of states (30 atoms, 180 k-points, 10×10×10 k-mesh for the density of states, spin-polarised): 7.5 min on 16 vCPUs (Intel Xeon)."]}}